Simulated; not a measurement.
{"formula": "Ga2AtBr", "space_group": "C2/m", "property": "spin–orbit splittings at the band edges", "method": {"name": "r²SCAN with spin–orbit coupling", "program": "dft", "known_error": "In our tests on 11 semiconductors with no atom heavier than tellurium, r²SCAN's split-off energies were typically 5% under the measured ones (in Carrier and Wei, arXiv:cond-mat/0403409), while its gaps are usually too narrow, and its spin splittings have had only one test against measurement (Sakano et al., arXiv:1205.3005)."}, "notes": ["The bands, and so the gap, were made self-consistent with spin–orbit coupling, with no atom moved.", "The crystal has an inversion, which with time reversal keeps every level twofold, so no band's spins are split.", "Coordinates of k are in the reciprocal axes of the conventional cell.", "The remaining notes are on the crystal's structure and ground state.", "Nearly all the compounds of At from which the hull is built are copies of like elements' compounds, so a missing competing phase is likelier than usual.", "Spin–orbit coupling, left out unless a result names it, is strong in At. In our r²SCAN tests it raised four astatides' formation energies by 0.2 eV per At atom, lowered KAtF₄'s by as much, and narrowed the astatides' gaps by up to 0.9 eV.", "The ground state's two gaps alone don't show whether spin–orbit coupling has inverted the bands.", "With spin–orbit coupling a gap in r²SCAN+rVV10 is usually too narrow, unless the bands are inverted, so it needn't be nearer the real one than the gap without."], "caution": "Some of these results are doubtful; see the notes after them.", "values": {"r²SCAN_gap_without_the_coupling_eV": 0.5, "r²SCAN_gap_with_the_coupling_eV": 0.3, "valence_top_at": "zone-boundary point k = (1, 0, 0)", "conduction_bottom_at": "Γ", "valence_spin_splitting_meV": 0, "valence_spin_splitting_coefficient_α_eV_Å": 0, "conduction_spin_splitting_meV": 0, "conduction_spin_splitting_coefficient_α_eV_Å": 0}, "structure": {"cell": {"a": 8.748, "b": 4.594, "c": 14.344, "beta": 103.89}, "sites": [["Ga", "4i", 0.2015, 0, 0], ["Ga", "4i", 0.2949, 0, 0.4997], ["At", "4i", 0.4375, 0, 0.3407], ["Br", "4i", 0.0523, 0, 0.1329]], "relaxed_in": "r²SCAN+rVV10", "starting_structure": "a guess, made by putting other elements into another crystal's structure, with its cell estimated from like compounds, by learned potentials and a fit to DFT's volumes"}, "ground_state": {"method": "r²SCAN+rVV10", "program": "dft", "energy_above_hull_meV_per_atom": 18, "magnetic_order": "none"}, "notes_on_the_results": {"notes": ["In so narrow a gap the coupling may have inverted the bands, which this calculation doesn't check.", "Without the coupling, neither edge is a threefold level that lies clear of the other bands, so no split-off energy is given.", "The remaining notes are on the crystal's structure and ground state.", "The crystal's relaxation began in space group P-1 with 8 atoms in the primitive cell, and ended within 0.03 Å of the higher symmetry of space group C2/m.", "In r²SCAN+rVV10, a gap as narrow as this crystal's is often half the real one, or less."]}, "run_times": {"this_property": ["r²SCAN single point (8 atoms, 40 k-points): 29 s on 4 vCPUs (Intel Xeon).", "r²SCAN single point (8 atoms, 160 k-points): 20 s on 16 vCPUs (Intel Xeon).", "r²SCAN single point with band energies, 2 runs (8 atoms, 112 k-points): 14 s (bands at 30 k-points) and 27 s (bands at 248 k-points) on 16 vCPUs (Intel Xeon).", "r²SCAN single point with band energies (8 atoms, 112 k-points, bands at 15 k-points): 39 s on 4 vCPUs (Intel Xeon).", "r²SCAN+SOC single point with band energies (8 atoms, 60 k-points, with a search for the band edges over many further k-points): 5.8 min on 16 vCPUs (Intel Xeon).", "Together these used 1.9 vCPU-hours."]}}